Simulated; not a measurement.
{"formula": "LiTiF5", "space_group": "C2/c", "property": "point defect", "of": {"defect": "Mg on Li's site"}, "method": {"name": "HSE06 supercell at one k-point, with the atoms held where r²SCAN left them after a search in PBEsol, and corrected for its size", "program": "VASP 6.6.1, with our DFT code for the band gap and the permittivities, and pydefect 0.10.1 for the correction"}, "notes": ["Charges from +1 to −1 were calculated, in a supercell of 70 atoms whose images lie 10.1 Å apart. There, at one mean-value k-point, away from Γ, VASP relaxed ten defect structures with PBEsol, and then, with r²SCAN, the best at each charge that the defect held. A relaxation stops, often at its first step in the second functional, once it is predicted to gain under 4 meV more in the first or 8 meV in the second, and that gain is counted. One that runs out of steps may have up to 50 meV left. The size correction (after Kumagai and Oba) uses a static permittivity of 5 to 26 by axis.", "Only the nearest neighbours are listed, so longer bonds may be left out.", "The remaining notes are on the crystal's structure and ground state.", "The gap of a halide in r²SCAN is typically 25 to 35% too narrow, by our tests."], "caution": "Some of these results are doubtful; see the notes after them.", "values": {"host_band_gap_eV": 6.38, "stable_charges": [1, 0], "further_charges_may_be_stable": true, "transition_levels": [{"charges": "+1/0", "above_valence_band_eV": 5.42, "below_conduction_band_eV": 0.96}]}, "structure": {"cell": {"a": 8.129, "b": 6.733, "c": 7.559, "beta": 118.66}, "sites": [["Li", "4e", 0, 0.4414, 0.25], ["Ti", "4a", 0, 0, 0], ["F", "4e", 0, 0.9296, 0.25], ["F", "8f", 0.0299, 0.2632, 0.4564], ["F", "8f", 0.2445, 0.4653, 0.861]], "relaxed_in": "r²SCAN", "starting_structure": "a calculated one from the Alexandria database"}, "ground_state": {"method": "r²SCAN", "program": "our DFT code", "energy_above_hull_meV_per_atom": 12, "magnetic_order": "none"}, "notes_on_the_results": {"notes": ["VASP then ran HSE06 on two of the defect's structures and on the perfect cell, with the atoms held. Those are the states that were stable in r²SCAN or might become so, and the hybrid hasn't tested any other charge. The valence-band top is the perfect cell's highest level, moved by r²SCAN's step from its k-point to the true top, and the gap of 6.4 eV is HSE06's by our DFT code.", "As the Fermi level rises through the gap, the defect's charge goes from +1 to 0. (+1/0) lies 5.42 eV above the valence-band top and 0.96 eV below the conduction-band bottom. No negative state was found to be stable in the gap (but no starting structure put a second electron into the first one's distortion).", "Counting from the valence-band top, the study from r²SCAN's energies, in the same gap, has (+1/0) at 4.34 eV. That study's energy at a charge of 0 isn't plain r²SCAN's, whose self-interaction tends to spread a carrier. The trapped electron's energy is taken from its orbital, as calculated in the same structure without that carrier.", "At a charge of +1, it has 5 F at 1.89 to 2.11 Å, where Li had 4 F at 1.86 to 1.89 Å, and lies 0.4 Å off the site. At a charge of 0, with one unpaired electron and 93% of the atoms' spin on one Ti, it has 5 F at 1.90 to 2.12 Å, where Li had 4 F at 1.86 to 1.89 Å, and lies 0.6 Å off the site.", "With self-interaction taken out, the study in r²SCAN traps an electron 2.04 eV from the conduction-band bottom, at a charge of 0. Methods can differ by half an eV or more on such a carrier, even on one structure.", "At a charge of −1 the extra electrons spread widely from each of the search's usual starting structures that settled in PBEsol, whose conduction band lies too low. A DX centre isn't ruled out.", "HSE06 often makes so wide a gap too narrow, by a few tenths of an eV or, in the widest, by over 2 eV, so levels may lie further from one edge or both than is given, and one just inside the true gap may be missed."], "on_the_method": {"known_error": "Twenty donors' levels were 0.13 eV from measured ones on average, but the eight deeper than 0.1 eV were 0.3 off and the worst 1.2."}}, "run_times": {"this_property": ["Our DFT code, r²SCAN single point (14 atoms, 63 k-points): 12 s on 4 vCPUs (Intel Xeon).", "Our DFT code, HSE06 single point with band energies (14 atoms, 32 k-points, bands at 1 k-point): 27 s on 16 vCPUs (Intel Xeon).", "Our DFT code, r²SCAN single point with band energies (14 atoms, 128 k-points, bands at 4 k-points): 10 s on 4 vCPUs (Intel Xeon).", "Our DFT code, r²SCAN DFPT Γ-point phonons, permittivity and Born charges with their ground state (14 atoms, 63 k-points, further k-points of its own for the field's response): 40 s on 16 vCPUs (Intel Xeon).", "pydefect, finite-size charge corrections, 19 runs: 2 to 3 s each on 4 vCPUs, summing to 39 s.", "Its runs, timed or not, include those on the perfect crystal, and the semilocal search for the defect's structures."]}}